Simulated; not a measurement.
{"title": "Next cycle's ligand exchange, on α-cristobalite SiO₂(101) with 4.9 single silanols per nm²: first ZnMe₂ binds at O–H and loses Me as CH₄; then H₂O replaces the grafted group's Me with OH, releasing CH₄; and in this step TiCl₄ binds at the grafted group's O–H and loses Cl as HCl", "sort": "next cycle's ligand exchange", "process": "Steps of this sort occur in a precursor's half-cycle of atomic layer deposition. These molecules and this surface are one of many combinations that were calculated for comparison, and need not be a working process.", "equation": "Zn–O–H* + TiCl₄ → Zn–O–TiCl₃* + HCl", "notation": "A star marks what is bound to the surface. The atoms before a grafted atom count the surface's hydrogens that its ligands have taken, and it may be bonded to more. Me is methyl.", "surface": "α-cristobalite SiO₂(101) with 4.9 single silanols per nm², carrying the product of O–H* + ZnMe₂ → O–ZnMe* + CH₄, and then of O–ZnMe* + H₂O → O–Zn(OH)* + CH₄. Its Zn atom is bonded to one O and one OH of the face's own", "molecules": ["ZnMe₂, dimethylzinc", "H₂O, water", "TiCl₄, titanium tetrachloride", "HCl, hydrogen chloride"], "series": [{"series": "on α-cristobalite SiO₂(101) with 4.9 single silanols per nm²: first ZnMe₂ binds at O–H and loses Me as CH₄; then H₂O replaces the grafted group's Me with OH, releasing CH₄; and in this step MCl₄ binds at the grafted group's O–H and loses Cl as HCl", "what_changes": "the central atom M", "here": "Ti"}, {"series": "on α-cristobalite SiO₂(101) with 4.9 single silanols per nm²: first ZnMe₂ binds at O–H and loses Me as CH₄; then H₂O replaces the grafted group's Me with OH, releasing CH₄; and in this step TiL₄ binds at the grafted group's O–H and loses L as HL", "what_changes": "the ligand L", "here": "Cl"}, {"series": "on α-cristobalite SiO₂(101) with 4.9 single silanols per nm², at a grafted M–OH: TiCl₄ binds at O–H and loses Cl as HCl", "what_changes": "the hydroxide or amide that is grafted beneath", "here": "Zn(OH)"}], "method": {"slab": "The slab was cut from the bulk crystal, with two sheets of tetrahedra. Its lowest layers are held at the bulk's places, and their cut bonds are capped with H. Its top was annealed with the learned potential PET-MAD-S 1.6, and r²SCAN+rVV10 then chose among several forms. The cell has r²SCAN+rVV10's own lattice constants. For this record DFT relaxed all but the 40 held atoms of the slab's 114 (ZnSi₃₂H₁₆O₆₅), in a periodic cell of 12.86 by 12.86 Å at 99° (1.63 nm²) that is 25 Å high. Any DFT that went into making the slab beforehand, as for its lattice constants, was done in our DFT code, another plane-wave PAW code.", "dft": "Plane-wave PAW DFT in VASP 6.6.1, with a cutoff of 500 eV, the Γ point alone, Gaussian smearing of 0.01 eV and a dipole correction. Each gas is one molecule in a box, at the same cutoff. The PAW datasets are VASP's Cl_h, H_GW, O_GW_new, Si, Ti_sv_GW and Zn_GW, whose projectors are applied in real space on slabs. Structures were converged on r²SCAN+rVV10's own forces, to 0.03 eV/Å unless a doubt says otherwise, by our optimiser, in which a learned potential only chooses the next point. Each energy is then a single point from a fresh start, with its total moment held at a whole number. Where a closed shell on a slab had orbitals that polarise easily, or a narrow gap, a start with opposed moments was tried too, and a triplet if that won, if the gap was narrow or, in r²SCAN+rVV10, if one atom had filled and empty levels close together. A molecule with a small gap was tried at other total moments. Other methods began from r²SCAN+rVV10's moments, and on a slab kept an open shell's total. The lowest state is given, and that search can miss a lower one. The values in HSE06-D3(BJ), rev-vdW-DF2 and RPBE are such single points on r²SCAN+rVV10's structures, and not those methods' own minima or saddles. RPBE has no dispersion term, so can put a state that dispersion binds, as it does a large adsorbed molecule, far too high. Short launches in RPBE start each run, seed its spins, and print the charges of r²SCAN+rVV10's orbitals, which they then hold still. Their energies and forces, of which VASP can warn, aren't used.", "search": "Paths were searched with the potential PET-MAD (PET-MAD-S 1.6, learned from r²SCAN without spin), with D3(BJ) added. From 2 choices of reacting atoms it relaxed 224 poses with the bonds half made, tried to climb from 32 of them to saddles, and drove the bonds from 20 other starts, and found 51 paths, repeats included. A second learned potential made 151 further searches for saddles and relaxed 200 poses of the adsorbed gas. The path that is given began as the second potential's proposal. 4 of the lowest paths were then tried in DFT. The record gives one that runs downhill from the gas if there is one, and otherwise the lowest, preferring those without side reactions. Each saddle has a negative curvature in DFT, and was followed down on both sides. A lower path, or another reaction altogether, may exist. Any barrier between the gas and the path's start wasn't searched for in DFT.", "clusters": "A value “on a cluster” is the slab's in HSE06-D3(BJ), plus the named method's less HSE06-D3(BJ)'s on H10Cl4O4Si2TiZn, which is cut from each structure around the reacting atoms, with H on its 7 cut bonds. A gas is its own cluster. Those runs are PySCF's, all-electron and scalar-relativistic (X2C), with density fitting and no counterpoise correction. The functionals are in x2c-TZVPPall with added diffuse functions, and the VV10 and rVV10 terms are evaluated on densities that were converged without them. Whatever the cluster leaves out, such as most of a molecule's binding by dispersion, stays the hybrid's. As a test of the cut, the change from r²SCAN+rVV10 to HSE06-D3(BJ) in the barrier differs by 0.01 eV between cluster and slab, or 2% of that value. In six other cases, ωB97M-V's values on a cluster lay a mean 0.07 eV (6%) from its values on the whole slab in our DFT code, mostly binding more, and 0.19 eV (25%) for one adsorption.", "zero_point_terms": "They are harmonic, from the vibrations of 8 atoms at and around the reacting bonds, with all the others held. Each is for r²SCAN+rVV10's own states, and needn't suit a method whose value is between others. DFT's are from central differences of 0.03 Å, which soften the turning of an X–H, so that a free H₂'s or HF's reads up to about 200i cm⁻¹. "}, "known_errors": ["This sort of step missed our check against measurements. Against 4 measured apparent activation energies, of silanes with silica's OH and of water with Al–CH₃, with zero-point terms added, r²SCAN+rVV10 was off by 0.27 eV on average (31% of their mean size), and too low in 2. On the same structures the error was 0.26 eV (30%) in HSE06-D3(BJ), 0.28 eV (33%) in rev-vdW-DF2, 0.48 eV (56%) in RPBE. Of 5 differences over 0.3 eV between those cases, r²SCAN+rVV10 had the right sign in 3, and was off by 0.45 eV (55%) on average. One reference was measured in supercritical CO₂, and one is our slope through two measured rates. No barrier of a metal precursor, or on a nitride, was checked. As a rough test of energies, one molecule's ligand exchanges in r²SCAN+rVV10 released this share of a whole cycle's measured heat, which includes the film's condensation: 72% for Al₂O₃. These checks, and any counts of repeated searches, are from calculations in our DFT code, another code. On our DFT code's structures for 81 cases, VASP's barriers and energies differed from that code's by a mean 0.016 eV in r²SCAN+rVV10 (1.4% of their mean size), by 0.009 eV or less in HSE06-D3(BJ) and RPBE (under 1%), and by 0.031 eV in rev-vdW-DF2 (3%). In the 38 quickest of 64 cases that were repeated whole, r²SCAN+rVV10's values differed by a median 0.013 eV (1%). But three of those searches ended with another path or site, and had values up to fourfold, or 1.5 eV, apart.", "In 97 random steps of this kind, searched with one potential, a second search with twice the tries found a path more than 0.1 eV lower, or one with no barrier, in 16, where barriers averaged 0.9 eV. Three slower ones hadn't ended, and neither search can find a mechanism that wasn't among its routes.", "In our DFT code, a finer k-mesh moved barriers and reaction energies by under 0.01 eV on average (under 1%), and by 0.17 eV at most.", "Energies are electronic ones, extrapolated to no smearing, with no zero-point, thermal or entropy terms and no spin–orbit coupling. They hold for this slab and coverage, and the slab's size wasn't varied for this case."], "doubts": ["Some of these results are doubtful; see the notes after them."], "reacting_bonds": {"site_and_mechanism": "at an OH bonded to one Zn, with that group's own hydrogen", "bonds_to_form": ["H114–Cl117", "Ti115–O113"], "bonds_to_break": ["O113–H114"], "bonds_free_to_break_or_stay": ["Ti115–Cl117"]}, "outcome": "One saddle was found on the path. The path's largest rise is from the path's start to the products apart.", "values": [{"quantity": "barrier, with further reactions", "definition": "The energy of the saddle less that of the path's start. It isn't that of the equation as written, since other bonds have changed too (in the path's start, Zn112–Cl118 formed, and Ti115–Cl118 parted).", "eV": {"r²SCAN+rVV10": 0.9, "HSE06-D3(BJ)": 1.0, "rev-vdW-DF2": 0.87, "RPBE": 1.19, "ωB97M-V on a cluster": 1.01}, "agreement": "The slab's 3 methods with dispersion span 0.13 eV, or 14% of r²SCAN+rVV10's value.", "zero_point_term_to_add_eV": {"r²SCAN+rVV10": -0.05}}, {"quantity": "saddle's energy from the gas", "definition": "The energy of the saddle less that of the reactants apart. It's negative where the saddle lies below the gas's level.", "eV": {"r²SCAN+rVV10": -0.66, "HSE06-D3(BJ)": -0.7, "rev-vdW-DF2": -0.44, "RPBE": 0.54, "ωB97M-V on a cluster": -0.71}, "agreement": "The slab's 3 methods with dispersion agree on the sign, and span 0.26 eV, or 39% of r²SCAN+rVV10's value. RPBE, without dispersion, has the opposite sign to r²SCAN+rVV10.", "zero_point_term_to_add_eV": {"r²SCAN+rVV10": -0.04}}, {"quantity": "reverse barrier", "definition": "The energy of the saddle less that of the path's end.", "eV": {"r²SCAN+rVV10": 0.13, "HSE06-D3(BJ)": 0.18, "rev-vdW-DF2": 0.16, "RPBE": 0.35, "ωB97M-V on a cluster": 0.24}, "agreement": "The slab's 3 methods with dispersion span 0.05 eV, or 38% of r²SCAN+rVV10's value.", "zero_point_term_to_add_eV": {"r²SCAN+rVV10": 0.04}}, {"quantity": "largest rise, with further reactions", "definition": "Each method's own largest rise from one state to a later one, between the reactants and the products, among the states that it calculated. In r²SCAN+rVV10 it's from the path's start to the products apart. It isn't that of the equation as written, since other bonds have changed too (in the path's start, Zn112–Cl118 formed, and Ti115–Cl118 parted).", "eV": {"r²SCAN+rVV10": 1.12, "HSE06-D3(BJ)": 1.12, "rev-vdW-DF2": 0.99, "RPBE": 1.19, "ωB97M-V on a cluster": 1.04}, "agreement": "The slab's 3 methods with dispersion span 0.13 eV, or 12% of r²SCAN+rVV10's value.", "zero_point_term_to_add_eV": {"r²SCAN+rVV10": -0.14}}, {"quantity": "reaction energy", "definition": "The energy of the products apart less that of the reactants apart. It's negative where the step releases energy. The surface after was relaxed from this path's end, and may not be in its lowest form.", "eV": {"r²SCAN+rVV10": -0.44, "HSE06-D3(BJ)": -0.58, "rev-vdW-DF2": -0.31, "RPBE": -0.09, "ωB97M-V on a cluster": -0.68}, "agreement": "The slab's 3 methods with dispersion agree on the sign, and span 0.27 eV, or 61% of r²SCAN+rVV10's value. RPBE, without dispersion, has the same sign as r²SCAN+rVV10.", "zero_point_term_to_add_eV": {"r²SCAN+rVV10": -0.12}}, {"quantity": "reaction energy to the lowest product found", "definition": "The same equation's energy, to the lowest product of a separate search over sites and conformers, which a learned potential proposed and DFT relaxed. No path to that product was calculated. This case's series take this value. Its route or site, before it relaxed: at an OH bonded to one Zn, with that group's own hydrogen. In it O113 is bonded to Ti115 and Zn112; Ti115 is bonded to O113, Cl119, Cl118 and Cl116.", "eV": {"r²SCAN+rVV10": -0.64, "HSE06-D3(BJ)": -0.79, "rev-vdW-DF2": -0.49, "RPBE": -0.18}, "agreement": "The slab's 3 methods with dispersion agree on the sign, and span 0.30 eV, or 47% of r²SCAN+rVV10's value. RPBE, without dispersion, has the same sign as r²SCAN+rVV10."}, {"quantity": "reaction energy before anything leaves", "definition": "The energy of the path's end less that of the reactants apart.", "eV": {"r²SCAN+rVV10": -0.79, "HSE06-D3(BJ)": -0.89, "rev-vdW-DF2": -0.6, "RPBE": 0.19, "ωB97M-V on a cluster": -0.95}, "agreement": "The slab's 3 methods with dispersion agree on the sign, and span 0.29 eV, or 37% of r²SCAN+rVV10's value. RPBE, without dispersion, has the opposite sign to r²SCAN+rVV10.", "zero_point_term_to_add_eV": {"r²SCAN+rVV10": -0.07}}, {"quantity": "desorption energy of what leaves", "definition": "The energy of the products apart less that of the path's end. It includes the surface's relaxation afterwards, and no barrier to it was searched for.", "eV": {"r²SCAN+rVV10": 0.35, "HSE06-D3(BJ)": 0.31, "rev-vdW-DF2": 0.29, "RPBE": -0.29, "ωB97M-V on a cluster": 0.27}, "agreement": "The slab's 3 methods with dispersion agree on the sign, and span 0.06 eV, or 17% of r²SCAN+rVV10's value. RPBE, without dispersion, has the opposite sign to r²SCAN+rVV10.", "zero_point_term_to_add_eV": {"r²SCAN+rVV10": -0.05}}], "rate_constants": {"about": "log₁₀ of rates in s⁻¹ over one saddle at one site, by harmonic transition-state theory. Each takes its method's energies, and r²SCAN+rVV10's quantum vibrations of the atoms that the zero-point terms cover, with those under 50 cm⁻¹ raised to that. The spread is that of the methods with dispersion. It isn't the whole error, since tunnelling, other paths, anharmonic motion and the other atoms' entropy are left out. None is given where a barrier is too low for the theory, or from a molecule that the method binds by under 3kT. They haven't been checked against measurements, and aren't rates of growth or etching.", "tables": [{"of": "From the gas over the saddle. It's for a free site and an ideal gas at 1 Torr, and holds while adsorbed molecules mostly desorb again. None is given where they would mostly fill the site. The products lie above this saddle, so the whole step can be far slower.", "rates": [{"celsius": 300, "log10_per_second": {"r²SCAN+rVV10": null, "HSE06-D3(BJ)": null, "rev-vdW-DF2": 4.4, "RPBE": -4.2, "ωB97M-V on a cluster": null}}, {"celsius": 400, "log10_per_second": {"r²SCAN+rVV10": null, "HSE06-D3(BJ)": null, "rev-vdW-DF2": 3.9, "RPBE": -3.4, "ωB97M-V on a cluster": null}}]}, {"of": "Backwards from the path's end over the saddle. The molecule can desorb instead, so this doesn't rank gases by how readily they react.", "rates": [{"celsius": 100, "log10_per_second": {"r²SCAN+rVV10": 9.8, "HSE06-D3(BJ)": 9.1, "rev-vdW-DF2": 9.3, "RPBE": null, "ωB97M-V on a cluster": 8.3}, "spread_in_decades": 1.5}, {"celsius": 200, "log10_per_second": {"r²SCAN+rVV10": 10.2, "HSE06-D3(BJ)": 9.7, "rev-vdW-DF2": 9.9, "RPBE": null, "ωB97M-V on a cluster": 9.1}, "spread_in_decades": 1.1}, {"celsius": 300, "log10_per_second": {"r²SCAN+rVV10": 10.5, "HSE06-D3(BJ)": 10.0, "rev-vdW-DF2": 10.2, "RPBE": null, "ωB97M-V on a cluster": 9.6}, "spread_in_decades": 0.9}, {"celsius": 400, "log10_per_second": {"r²SCAN+rVV10": 10.7, "HSE06-D3(BJ)": 10.3, "rev-vdW-DF2": 10.5, "RPBE": null, "ωB97M-V on a cluster": 9.9}, "spread_in_decades": 0.8}]}]}, "notes": ["HSE06-D3(BJ)'s exact exchange is on VASP's coarser grid (PRECFOCK = Fast). "], "states": {"about": "All of these are r²SCAN+rVV10's, unless a key names another method. An atom's number is its place in the cell, and a bonded neighbour is any atom within about 1.3 times the sum of the covalent radii, which at a saddle can be a mere contact. Energies count from the surface before the step, with any arriving gas far away. An imaginary wavenumber is from DFT's curvature along a direction that the optimiser's model gave, so its size is roughly a lower limit. Stiff vibrations are the harmonic ones above 1300 cm⁻¹, of the atoms around the reacting bonds alone. A slab's gap and edges are those of the whole thin slab at its k-points, surface states and underside included, so they aren't the material's own. Where a molecule has no bound empty level, its LUMO is a state of its box. The dipole is the whole cell's, and is positive where its positive end is on top. Bader's charges are from VASP's smooth valence density, in basins that critic2 found, and in tests lay up to 0.23 e from those of our DFT code (about 6% of Si's, and 10% of H's). ", "in_order": [{"state": "the surface before the step", "is": "a minimum", "lengths_Å": {"O113–H114": 0.96}, "stiff_vibrations_per_cm": [3832], "bonded_neighbours_Å": {"O113": "H114 0.96, Zn112 1.81", "H114": "O113 0.96"}, "bader_charges_e": {"O113": -1.26, "H114": 0.65}, "gap_eV": {"r²SCAN+rVV10": 5.6, "HSE06-D3(BJ)": 6.74}, "band_edges_from_the_vacuum_eV": {"r²SCAN+rVV10": {"highest_filled": -7.45, "lowest_empty": -1.85}, "HSE06-D3(BJ)": {"highest_filled": -8.38, "lowest_empty": -1.64}}, "dipole_e_Å": -0.08}, {"state": "the arriving gas", "is": "a molecule of TiCl₄", "lengths_Å": {"Ti115–Cl117": 2.17}, "bonded_neighbours_Å": {"Ti115": "Cl119 2.17, Cl118 2.17, Cl116 2.17, Cl117 2.17", "Cl117": "Ti115 2.17"}, "bader_charges_e": {"Ti115": 2.01, "Cl117": -0.5}, "homo_lumo_gap_eV": {"r²SCAN+rVV10": 4.08, "HSE06-D3(BJ)": 5.12}}, {"state": "the path's start", "is": "a minimum", "energy_eV": -1.56, "lengths_Å": {"H114–Cl117": 3.13, "Ti115–O113": 1.82, "O113–H114": 1.01, "Ti115–Cl117": 2.24}, "stiff_vibrations_per_cm": [2959], "bonded_neighbours_Å": {"O113": "H114 1.01, Ti115 1.82, Zn112 2.07", "H114": "O113 1.01", "Ti115": "O113 1.82, Cl116 2.18, Cl117 2.24, Cl119 2.25, Cl118 2.68", "Cl117": "Ti115 2.24"}, "bader_charges_e": {"O113": -1.22, "H114": 0.69, "Ti115": 2.11, "Cl117": -0.56, "sum over the atoms from the gas": -0.14}, "gap_eV": {"r²SCAN+rVV10": 2.96, "HSE06-D3(BJ)": 4.28}, "dipole_e_Å": -0.26, "other_bonds_since_the_reactants": "Zn112–Cl118 formed, and Ti115–Cl118 parted"}, {"state": "the saddle", "is": "a saddle", "energy_eV": -0.66, "lengths_Å": {"H114–Cl117": 1.78, "Ti115–O113": 1.89, "O113–H114": 1.05, "Ti115–Cl117": 3.37}, "angles_deg": {"O113–H114–Cl117": 156, "Ti115–Cl117–H114": 43, "H114–O113–Ti115": 105, "Cl117–Ti115–O113": 56}, "stiff_vibrations_per_cm": [2239], "bonded_neighbours_Å": {"O113": "H114 1.05, Zn112 1.87, Ti115 1.89", "H114": "O113 1.05", "Ti115": "O113 1.89, O104 2.38, Cl116 2.18, Cl118 2.20, Cl119 2.22", "Cl117": "none"}, "bader_charges_e": {"O113": -1.24, "H114": 0.65, "Ti115": 2.11, "Cl117": -0.73}, "gap_eV": {"r²SCAN+rVV10": 2.29, "HSE06-D3(BJ)": 3.32}, "dipole_e_Å": -0.58, "other_bonds_since_the_reactants": "O104–Ti115 and O105–Zn112 formed, and O104–Zn112 parted"}, {"state": "the path's end", "is": "a minimum", "energy_eV": -0.79, "lengths_Å": {"H114–Cl117": 1.33, "Ti115–O113": 1.76, "O113–H114": 1.66, "Ti115–Cl117": 3.99}, "stiff_vibrations_per_cm": [2203], "bonded_neighbours_Å": {"O113": "Ti115 1.76, Zn112 1.85", "H114": "Cl117 1.33", "Ti115": "O113 1.76, O104 2.47, Cl116 2.20, Cl118 2.23, Cl119 2.24", "Cl117": "H114 1.33"}, "bader_charges_e": {"O113": -1.1, "H114": 0.44, "Ti115": 2.1, "Cl117": -0.46}, "gap_eV": {"r²SCAN+rVV10": 3.8, "HSE06-D3(BJ)": 4.88}, "dipole_e_Å": -0.73, "other_bonds_since_the_reactants": "O104–Ti115 and O105–Zn112 formed, and O104–Zn112 parted"}, {"state": "the surface after the step", "is": "a minimum", "lengths_Å": {"Ti115–O113": 1.7}, "bonded_neighbours_Å": {"O113": "Ti115 1.70, Zn112 1.82", "Ti115": "O113 1.70, Cl116 2.20, Cl118 2.20, Cl119 2.26"}, "bader_charges_e": {"O113": -1.04, "Ti115": 2.07}, "gap_eV": {"r²SCAN+rVV10": 4.24, "HSE06-D3(BJ)": 5.4}, "band_edges_from_the_vacuum_eV": {"r²SCAN+rVV10": {"highest_filled": -8.08, "lowest_empty": -3.84}, "HSE06-D3(BJ)": {"highest_filled": -8.78, "lowest_empty": -3.38}}, "dipole_e_Å": -0.55, "other_bonds_since_the_reactants": "O105–Zn112 formed"}, {"state": "the leaving gas", "is": "a molecule of HCl", "lengths_Å": {"H114–Cl117": 1.28}, "stiff_vibrations_per_cm": [2975], "bonded_neighbours_Å": {"H114": "Cl117 1.28", "Cl117": "H114 1.28"}, "bader_charges_e": {"H114": 0.3, "Cl117": -0.3}, "homo_lumo_gap_eV": {"r²SCAN+rVV10": 7.79, "HSE06-D3(BJ)": 8.31}}]}, "structures": {"about": "Positions in Å of the reacting groups and the atoms that hold them, with the vacuum along +z. The slab is periodic in its plane, so two bonded atoms may be printed a cell apart. The minima and saddles are r²SCAN+rVV10's.", "the path's start": "O104 4.79 11.59 14.15; Zn112 2.87 11.58 15.02; O113 2.94 13.60 15.46; H114 2.26 14.20 15.01; Ti115 4.21 13.95 16.71; Cl116 3.54 14.33 18.75; Cl117 4.58 16.05 16.02; Cl118 3.67 11.35 17.09; Cl119 6.33 13.24 16.43", "the saddle": "O104 4.88 11.42 14.16; Zn112 2.34 12.77 14.41; O113 3.69 13.34 15.58; H114 4.06 14.32 15.48; Ti115 5.12 12.36 16.33; Cl116 5.18 13.27 18.31; Cl117 5.31 15.59 15.41; Cl118 4.43 10.34 16.87; Cl119 7.27 12.34 15.81", "the path's end": "O104 4.89 11.42 14.16; Zn112 2.38 12.77 14.44; O113 3.73 13.45 15.51; H114 4.08 15.07 15.58; Ti115 4.90 12.47 16.39; Cl116 4.83 13.39 18.38; Cl117 4.38 16.36 15.71; Cl118 4.23 10.40 16.86; Cl119 7.05 12.86 15.86"}, "notes_on_the_results": {"doubts": ["By the path's start, Zn112–Cl118 formed, and Ti115–Cl118 parted too. The equation doesn't show that, and the energies include it.", "The prepared hydroxide is metastable. "]}, "run_times": ["search for the lowest product with the learned potential PET-MAD and D3(BJ), 3 runs (119 to 121 atoms): 450 to 933 s each on 16 vCPUs (AMD EPYC, Intel Xeon).", "first guesses at the step's saddles with the learned potential PET-MAD and D3(BJ), 3 runs (119 to 121 atoms): 381 to 495 s each on 16 vCPUs (AMD EPYC).", "relaxations with a learned potential, and not DFT, 4 runs (114 to 119 atoms): 33 to 53 s each on one shared H100.", "checks of the proposed structures with the learned potential PET-MAD and D3(BJ), 4 runs (119 to 121 atoms): 31 to 257 s each on 8 vCPUs (AMD EPYC, Intel Xeon).", "search for the step's paths with the learned potential PET-MAD and D3(BJ) (119 atoms): 3,024 s on 16 vCPUs (AMD EPYC).", "searches for saddles and their ends with a learned potential, and not DFT, 3 runs (119 atoms): 23 to 78 s each on one shared H100.", "single points of a molecule or a capped cluster in HSE06-D3(BJ), ωB97M-V, r²SCAN+rVV10, in a triple-zeta basis, in PySCF, 3 runs (2 to 17 atoms): 6 to 110 s each on 8 vCPUs (AMD EPYC, Intel Xeon).", "single points of a molecule or a capped cluster in HSE06-D3(BJ), ωB97M-V, r²SCAN+rVV10, in a triple-zeta basis, in PySCF, 4 runs (20 to 22 atoms): 254 to 298 s each on 16 vCPUs (AMD EPYC)."]}